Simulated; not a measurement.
{"material": "amorphous Ga₄₆Zn₃₇W₁₇ oxide", "nominal_atomic_percent": {"Ga": 17.9, "O": 61.09, "W": 6.61, "Zn": 14.4}, "how_its_cells_were_made": "The learned potential PET-MAD-S 1.6 cooled 6 melts of about 101 atoms (starting temperature 2800 to 3600 K) at 62 to 79 K/ps, with its pressure corrected to DFT's, to 45% of their starting temperature, and then to 300 K in a few ps. VASP, in r²SCAN+rVV10 without spin, then relaxed each glass's atoms and volume at 0 K. Springs kept the hot anions from pairing. So fast a quench leaves more disorder than a real glass has, and the composition may really crystallise or unmix.", "cell": "Number 4 of 6. One cell's values scatter about the glass's.", "atoms_in_the_cell": {"Ga": 18, "O": 63, "W": 7, "Zn": 15}, "structure": {"method": "A learned potential's quench, last relaxed in r²SCAN+rVV10 by our DFT code.", "cubic_cell_side_angstrom": 10.845, "positions_angstrom": {"Ga": [[5.51, 6.9, 0.17], [0.42, 6.5, 9.82], [4.13, 3.36, 2.96], [1.59, 7.28, 3.36], [5.24, 4.98, 8.92], [3.53, 2.37, 5.86], [0.42, 1.34, 7.11], [5.16, 9.96, 10.58], [5.56, 8.24, 5.33], [1.87, 0.79, 4.07], [5.65, 3.62, 0.6], [2.77, 4.86, 0.57], [8.21, 5.54, 9.75], [1.05, 2.37, 9.83], [4.04, 9.47, 2.96], [9.97, 5.93, 7.1], [3.09, 1.09, 1.06], [7.21, 5.32, 2.29]], "O": [[4.7, 1.03, 6.35], [6.64, 2.04, 1.12], [4.4, 8.28, 10.63], [5.64, 8.87, 3.63], [10.75, 9.99, 6.9], [2.52, 1.27, 10.18], [9.77, 9.61, 9.84], [6.16, 4.83, 7.24], [8.53, 3.87, 8.97], [3.18, 10.36, 4.3], [5.71, 4.23, 2.39], [0.72, 5.84, 3.97], [7.08, 1.76, 7.36], [7.25, 10.61, 2.27], [5.53, 3.23, 9.59], [6.95, 5.16, 4.39], [8.31, 1.09, 10.26], [1.68, 0.91, 2.21], [5.24, 0.4, 9.31], [9.16, 8.97, 4.22], [8.18, 2.36, 3.49], [5.2, 1.71, 3.47], [0.08, 10.8, 4.25], [9.75, 6.11, 10.74], [6.53, 6.95, 1.67], [1.81, 6.42, 0.15], [9.97, 7.46, 6.03], [1.92, 1.1, 6.03], [3.98, 2.7, 1.16], [0.48, 8.1, 2.14], [9.78, 0.34, 1.42], [2.18, 3.98, 9.87], [7.06, 0.36, 4.93], [3.14, 7.91, 2.55], [2.82, 4.67, 2.41], [7.03, 7.26, 5.89], [0.31, 0.68, 8.89], [10.7, 2.87, 0.25], [4.56, 5.27, 0.04], [6.46, 6.32, 9.5], [5.12, 9.49, 6.53], [8.82, 8.75, 1.43], [1.96, 4.48, 6.09], [9.36, 4.66, 5.98], [3.6, 5.52, 8.19], [4.27, 10.5, 1.36], [7.57, 4.5, 0.56], [7.5, 9.85, 7.36], [4.51, 6.67, 5.37], [1.37, 8.45, 4.93], [10.82, 3.01, 3.55], [2.44, 9.9, 8.02], [3.44, 2.97, 7.62], [4.63, 3.88, 5.11], [6.98, 9.57, 10.64], [1.66, 9.61, 10.7], [8.84, 5.99, 2.98], [8.8, 6.64, 8.31], [2.8, 2.53, 4.13], [9.68, 1.74, 6.37], [0.85, 2.95, 8.04], [0.57, 8.03, 8.77], [0.62, 5.57, 8.18]], "W": [[10.62, 9.1, 5.37], [6.82, 1.42, 2.79], [2.17, 4.43, 7.83], [6.43, 0.25, 6.55], [1.01, 9.76, 9.07], [8.67, 10.26, 0.19], [5.66, 5.28, 5.58]], "Zn": [[9.91, 4.69, 4.1], [8.85, 3.01, 10.69], [6.77, 1.67, 9.29], [9.71, 1.69, 4.5], [0.05, 1.98, 1.9], [9.82, 7.02, 1.59], [7.14, 8.65, 2.41], [10.41, 9.73, 2.53], [4.0, 1.86, 9.08], [7.78, 8.02, 7.61], [3.32, 10.29, 6.32], [2.58, 8.1, 0.69], [8.48, 7.05, 4.62], [1.62, 4.16, 3.93], [8.71, 3.18, 7.2]]}}, "density": {"method": "The volume that VASP's r²SCAN+rVV10 gave after the learned potential's quench.", "known_error": "It was 4% from the measured density (root mean square) in 45 oxide glasses and dense films.", "g_per_cm3": 5.9}, "thermal_conductivity": {"method": "Calculated by the harmonic theory of Allen and Feldman, in r²SCAN+rVV10 without spin, by our plane-wave PAW DFT code. That relaxed the cell's atoms again at its volume, to 0.003 eV/Å, and found its force constants by perturbation theory, at 500 eV and Γ. They were interpolated to 4×4×4 wavevectors, with the long-ranged forces of the Born charges. A mode's diffusivity sums its couplings to the others by the heat flux, and we gave that sum's delta function a Gaussian's standard deviation of 0.99 meV, which is four spacings of the lower half of the modes. The modes have Bose–Einstein statistics, and the structure is frozen at every temperature. Anharmonicity, the long free paths of sound waves, any electrons' heat and a film's interfaces are left out.", "known_error": "It usually reads low, and it failed its check on films. For about 55 bulk oxide glasses at room temperature, it gave a median 0.8 of the measured value, and 0.65 to 1.1 for eight in ten. About a quarter of those were measured as diffusivities, which we multiplied by our own heat capacities. For 19 oxide and nitride films the median was 0.8 too, but that range was 0.5 to 1.6, and it predicted the changes between one laboratory's films no better than assuming none. In–Zn and In–Ga–Zn oxides read 0.45 to 0.75, and no oxide of Hf or Zr could be checked. Other temperatures are nearly unchecked, and the cold values can be much lower still, as Si₃N₄'s was at 100 K.", "at_300_k_w_per_m_k": 0.715, "along_x_y_and_z_at_300_k_w_per_m_k": [0.69, 0.747, 0.707], "by_temperature_w_per_m_k": {"100 K": 0.41, "150 K": 0.534, "200 K": 0.616, "250 K": 0.674, "300 K": 0.715, "400 K": 0.768, "500 K": 0.797, "600 K": 0.816}}, "dielectric_response": {"method": "Perturbation theory in r²SCAN+rVV10 by our DFT code, on a shifted 2×2×2 mesh, with the ions' part from the harmonic modes at Γ. One soft mode can dominate that part in a cell.", "known_error": "These weren't themselves checked against measurements. In 356 oxide cells both constants were a median 2% above those of a method in VASP, whose static constant erred by about 25% against measured oxides. That one was 1.6 to 1.8 times too high for five of nine films with much La or Zr, and only 0.4 to 0.6 of the four highest measured constants, those of Nb₂O₅, SrTa₂O₆, LaLuO₃ and a bismuth borate.", "electronic_dielectric_constant": 3.84, "static_dielectric_constant": 13.5, "mean_born_charges_e": {"Ga": 3.09, "O": -2.01, "W": 5.37, "Zn": 2.22}}, "run_times": ["r²SCAN+rVV10 relaxation, perturbation theory with a field and Allen–Feldman sums in our DFT code (103 atoms): 627 s on 16 vCPUs (AMD EPYC)."]}